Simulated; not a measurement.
{"formula": "Ba8Bi5F", "space_group": "I-4", "property": "band gap under pressure", "method": {"name": "r²SCAN+rVV10, from cells of slightly less and more volume with the shape and atoms relaxed, at 0 K", "program": "dft", "known_error": "In our tests of r²SCAN on nine mostly stiff crystals without moments, the gap's dE/d ln V was on average 1.0 eV from the measured one and its dE/dP 7 meV per GPa, though a soft crystal's error per GPa can be many times that."}, "notes": ["The remaining notes are on the crystal's structure and ground state.", "The ground state's two gaps alone don't show whether spin–orbit coupling has inverted the bands.", "Without spin–orbit coupling, the gap in r²SCAN+rVV10 of a compound of Pb, Bi or Po can be far wider than the real one, as it is in PbTe and Bi₂Te₃.", "With spin–orbit coupling a gap in r²SCAN+rVV10 is usually too narrow, unless the bands are inverted, so it needn't be nearer the real one than the gap without."], "caution": "Some of these results are doubtful; see the notes after them.", "values": {"gap_slope_with_pressure_meV_per_GPa": 2.6, "gap_slope_with_log_volume_eV": -0.07, "least_direct_gap_slope_with_log_volume_eV": -0.07, "hydrostatic_bulk_modulus_GPa": 25.5}, "structure": {"cell": {"a": 10.367, "c": 10.703}, "sites": [["Ba", "8g", 0.0642, 0.1961, 0.2963], ["Ba", "8g", 0.0779, 0.3161, 0.9276], ["Bi", "2a", 0, 0, 0], ["Bi", "8g", 0.1255, 0.2485, 0.6161], ["F", "2c", 0, 0.5, 0.25]], "relaxed_in": "r²SCAN+rVV10", "starting_structure": "a calculated one from the Alexandria database"}, "ground_state": {"method": "r²SCAN+rVV10", "program": "dft", "energy_above_hull_meV_per_atom": 99, "band_gap_eV": 0.68, "band_gap_with_spin_orbit_eV": 0.29, "magnetic_order": "none"}, "notes_on_the_results": {"notes": ["With 2% less and more volume (steps of 0.02 in ln V), and the shape and atoms relaxed, the pressure changes by +0.53 and −0.49 GPa, which is a bulk modulus of 25.5 GPa. Each 1% of volume changes a by 0.32% and c by 0.37%.", "The r²SCAN+rVV10 gap changes by −1 meV when squeezed and by −4 meV when stretched, so dE/d ln V is −0.07 eV and dE/dP is 2.6 meV per GPa. The two sides differ, so that slope is rough.", "The gap stays direct, so the least direct gap has nearly the same slope.", "A small strain leads to a lower energy, so the structure may be unstable, and these results are for it with its symmetry kept.", "A slope of under 1 eV in the volume is within the method's error, so even its sign is unsure.", "Spin–orbit coupling more than halves the gap in r²SCAN+rVV10, so these values, which leave it out, may be far off."]}, "run_times": {"this_property": ["r²SCAN+rVV10 relaxation in a fixed cell, 5 runs (14 atoms, 4×4×4 k-mesh): from 13 s (1 step) to 28 s (4 steps) on 16 vCPUs (AMD EPYC), summing to 96 s.", "r²SCAN+rVV10 single point with band energies, 3 runs (14 atoms, 45 k-points, bands at 9 k-points): 5 to 12 s each on 16 vCPUs (AMD EPYC), summing to 28 s.", "Together these used 33 vCPU-minutes."]}}